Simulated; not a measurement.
{"formula": "CaPbMgCl6", "space_group": "P-31c", "property": "band gap", "method": {"name": "HSE06, without phonons or spin–orbit coupling, but for the values that name the coupling", "program": "dft", "known_error": "In our tests on ten halides of Tl or Pb, HSE06 without spin–orbit coupling missed the measured gap by 0.3 eV on average, either way."}, "notes": ["The change that spin–orbit coupling makes to the gap is from HSE06 made self-consistent with it.", "In our tests on five halides of Tl or Pb, HSE06's gap with the coupling was 0.4 to 1.0 eV narrower than the measured one."], "values": {"band_gap_eV": 5.22, "gap_type": "direct", "valence_top_at": "Γ", "conduction_bottom_at": "Γ", "least_direct_gap_eV": 5.22, "band_gap_with_spin_orbit_eV": 4.23, "gap_type_with_spin_orbit": "indirect, but nearly direct", "least_direct_gap_with_spin_orbit_eV": 4.24}, "structure": {"cell": {"a": 6.75, "c": 12.163}, "sites": [["Ca", "2c", "1/3", "2/3", 0.25], ["Pb", "2b", 0, 0, 0], ["Mg", "2d", "2/3", "1/3", 0.25], ["Cl", "12i", 0.0237, 0.3693, 0.6313]], "relaxed_in": "r²SCAN+rVV10", "starting_structure": "a calculated one from the Alexandria database"}, "ground_state": {"method": "r²SCAN+rVV10", "program": "dft", "energy_above_hull_meV_per_atom": 34, "band_gap_eV": 4.64, "band_gap_with_spin_orbit_eV": 3.64, "magnetic_order": "none"}, "run_times": {"this_property": ["HSE06 single point with band energies, 2 runs (18 atoms, 12 k-points): 26 s (bands at 1 k-point) and 36 s (bands at 4 k-points) on 16 vCPUs (Intel Xeon).", "HSE06+SOC single point with band energies (18 atoms, 12 k-points, bands at 1 k-point): 1.8 min on 32 vCPUs (Intel Xeon).", "Together these used 74 vCPU-minutes."]}}